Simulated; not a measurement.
{"formula": "CaZn3O4", "space_group": "Amm2", "property": "dielectric response", "method": {"name": "r²SCAN perturbation theory, at 0 K", "program": "dft", "known_error": "In our tests against measurements, in r²SCAN, electronic permittivities of main-group and closed-shell compounds were typically 4% too high (65 crystals)."}, "notes": ["The indices and the reflectance, at normal incidence, hold well below the gap and above the vibrations, and the polarisability is by Clausius and Mossotti's relation. A single permittivity is a mean over directions, and the single index and the reflectance follow from the mean electronic permittivity. The principal indices are listed lowest first, and the birefringence is their spread.", "Tensors have x along a and y in the plane of a and b, and a Born tensor is that of the atom at its site's listed position, with a row for each direction of the field. An element's sites are numbered in the structure's order.", "The listed frequencies are harmonic, at Γ and transverse, with each degenerate set given once, and a negative one is imaginary. Stability away from Γ wasn't calculated.", "The remaining notes are on the crystal's structure and ground state.", "The gap of an oxide of Zn, Cd, In or tetravalent Sn in r²SCAN is often half the real one."], "caution": "Some of these results are doubtful; see the notes after them.", "values": {"static_permittivity": null, "electronic_permittivity": 4.17, "ionic_permittivity": null, "refractive_index": 2.04, "principal_refractive_indices": [2.012, 2.045, 2.067], "birefringence": 0.055, "reflectance_below_the_gap": 0.117, "electronic_polarisability_Å3_per_formula_unit": 12.3, "static_permittivity_tensor": null, "electronic_permittivity_tensor": [[4.18, 0, 0], [0, 4.27, 0], [0, 0, 4.05]], "born_charges_e": [{"site": "Ca", "mean": 2.35, "tensor": [[2.34, 0, 0], [0, 2.29, 0], [0, 0, 2.44]]}, {"site": "Zn1", "mean": 2.12, "tensor": [[2.13, 0, 0], [0, 2.0, 0], [0, 0, 2.23]]}, {"site": "Zn2", "mean": 2.08, "tensor": [[2.19, 0, 0], [0, 2.28, -0.13], [0, -0.07, 1.77]]}, {"site": "O1", "mean": -2.36, "tensor": [[-2.45, 0, 0], [0, -2.48, 0], [0, 0, -2.15]]}, {"site": "O2", "mean": -2.06, "tensor": [[-1.92, 0, 0], [0, -2.04, 0], [0, 0, -2.21]]}, {"site": "O3", "mean": -2.11, "tensor": [[-2.24, 0, 0], [0, -2.16, -0.28], [0, -0.21, -1.92]]}], "infrared_active_frequencies_cm-1": [-49, 59, 106, 109, 146, 210, 219, 294, 304, 333, 340, 379, 395, 401, 469, 495, 539, 540, 577], "permittivity_that_each_adds": null, "other_optical_frequencies_cm-1": [90, 453], "highest_polar_longitudinal_frequency_cm-1": 623}, "structure": {"cell": {"a": 3.318, "b": 7.494, "c": 8.043}, "sites": [["Ca", "2a", 0, 0, 0], ["Zn", "2a", 0, 0, 0.3939], ["Zn", "4e", 0.5, 0.202, 0.6757], ["O", "2b", 0.5, 0, 0.2429], ["O", "2b", 0.5, 0, 0.8198], ["O", "4d", 0, 0.2042, 0.5461]], "relaxed_in": "r²SCAN", "starting_structure": "a calculated one from the Alexandria database"}, "ground_state": {"method": "r²SCAN", "program": "dft", "energy_above_hull_meV_per_atom": 97, "magnetic_order": "none"}, "notes_on_the_results": {"notes": ["The static permittivity is too unsure to count as a result. A vibration at Γ is imaginary, at 49i cm⁻¹, so in r²SCAN the crystal would distort, unless zero-point motion or heat holds it. The ions' response holds only at a minimum. Moving the atoms along the vibration at 49i cm⁻¹ would lower the space group to Pm. From the electrons and the real vibrations alone, the static permittivity would be 10.2 along a, 16.7 along b and 10.1 along c, with a mean of 12.3. That leaves out a polar vibration that came out imaginary or at zero, so a real crystal's value may be far higher for a field along that vibration's dipole.", "The lowest optical vibration's kinetic energy is 51% O and 47% Zn, and the highest one's 96% O.", "By site, the lowest vibration's kinetic energy is 38% O1, 34% Zn2, 12% Zn1 and 11% O3."]}, "run_times": {"this_property": ["r²SCAN DFPT Γ-point phonons, permittivity and Born charges with their ground state (8 atoms, 144 k-points, further k-points of its own for the field's response): 53 s on 16 vCPUs (Intel Xeon)."]}}